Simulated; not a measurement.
{"formula": "Sc4SbTe3", "space_group": "I4/mmm", "property": "Bader charges", "method": {"name": "r²SCAN+rVV10, with Bader's analysis of the density", "program": "our DFT code", "known_error": "In our tests on over 100 crystals, our DFT code's and VASP's mean charges of an element differed by 0.01 e in the median, and by about 0.3 e at most, in perchlorates, where our DFT code's match a calculation with all the electrons."}, "notes": ["A Bader charge is not an oxidation state: in a salt it's usually smaller, and in an alloy it also counts how the atoms share the space.", "Our own script averages the atoms' charges, and gives any maximum of the density on a bond between two like atoms of a non-metal or metalloid to those atoms.", "Electrons between the atoms, as in an electride, count as an atom's unless the density has a maximum there.", "The values leave out spin–orbit coupling."], "values": {"mean_charges_e": {"Sc": 1.53, "Sb": -1.76, "Te": -1.46}, "mean_basin_volumes_Å3": {"Sc": 12.5, "Sb": 38.5, "Te": 37.7}}, "structure": {"cell": {"a": 5.857, "c": 11.736}, "sites": [["Sc", "4c", 0, 0.5, 0], ["Sc", "4e", 0, 0, 0.2422], ["Sb", "2a", 0, 0, 0], ["Te", "2b", 0, 0, 0.5], ["Te", "4d", 0, 0.5, 0.25]], "relaxed_in": "r²SCAN+rVV10", "starting_structure": "a calculated one from the Alexandria database"}, "ground_state": {"method": "r²SCAN+rVV10", "program": "our DFT code", "energy_above_hull_meV_per_atom": 50, "magnetic_order": "none"}, "run_times": {"this_property": ["Our DFT code, r²SCAN+rVV10 single point with Bader charges (8 atoms, 432 k-points): 25 s on 4 vCPUs (AMD EPYC)."]}}